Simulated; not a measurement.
{"formula": "Ba8PtSi2O14", "space_group": "C2/m", "property": "relaxed structure and formation energy", "method": {"name": "r²SCAN", "program": "dft", "known_error": "On oxides and halides in our tests, it missed measured formation enthalpies by 0.07 eV per atom and volumes by 1% on average. Its competing phases and elements may have used any of our builds. Put on one zero, their energies agreed within 0.13 meV per atom in nine of ten, but about one magnetic run in fifty ended in another state."}, "notes": ["The values with spin–orbit coupling rest on a further run, with no atom moved. All the others leave it out.", "The hull is built from a list of measured and predicted phases of these elements, in the same method. Most of those were relaxed by a learned potential and then loosely by DFT, which in a few left the potential's cell as it was.", "In our tests the cohesive energies of 22 transition metals missed by 0.4 eV per atom on average, and a compound carries its elements' errors in proportion.", "A label such as Ba1 counts that element's sites, in the structure's order.", "The formation energy is relative to bcc Ba, fcc Pt, diamond Si and O₂ molecules.", "In our tests on compounds of Rh, Ir, Pd, Pt or Au with oxygen or a halogen, the gap in r²SCAN was typically 30 to 50% narrower than HSE06's, which may itself be too wide."], "values": {"formation_energy_eV_per_atom": -2.883, "energy_above_hull_meV_per_atom": 0, "cohesive_energy_eV_per_atom": 5.73, "band_gap_eV": 2.67, "gap_is_direct": false, "least_direct_gap_eV": 2.71, "density_g_per_cm3": 6.2, "volume_Å3_per_atom": 16.86, "magnetic_order": "none", "formation_energy_with_spin_orbit_eV_per_atom": -2.887, "band_gap_with_spin_orbit_eV": 2.58, "least_direct_gap_with_spin_orbit_eV": 2.61, "dimensions_of_bonding": 3, "is_polar": false, "nearest_neighbours_Å": {"Si–O": 1.63, "Pt–O": 2.05, "Ba–O": 2.57}, "neighbours": {"Ba1": "8 O at 2.57 to 3.07 Å", "Ba2": "10 O at 2.58 to 3.24 Å and 1 Si at 3.21 Å", "Ba3": "8 O at 2.60 to 3.09 Å", "Ba4": "9 O at 2.70 to 3.03 Å", "Pt": "6 O (4 at 2.05 and 2 at 2.11 Å) [PtO₆ octahedron, angles 84 to 96°]", "Si": "4 O (1 at 1.63 and 3 at 1.64 Å) [SiO₄ tetrahedron]", "O1": "1 Pt at 2.11 Å and 5 Ba (2 at 2.57 to 2.58 and 3 at 2.93 to 3.03 Å)", "O2, O3 and O5": "1 Si at 1.63 to 1.64 Å and 5 Ba at 2.64 to 3.24 Å", "O4": "1 Pt at 2.05 Å and 5 Ba at 2.60 to 2.86 Å"}, "shortest_distances_of_other_pairs_Å": {"Ba–Si": 3.19, "Ba–Pt": 3.31, "Ba–Ba": 3.42}, "lowest_mixture_of_other_formulas": [{"formula": "Ba2SiO4", "space_group": "Pnma", "share_of_atoms": 0.56, "formation_energy_eV_per_atom": -3.263, "structure_is_from": "the Materials Project"}, {"formula": "Ba4PtO6", "space_group": "R-3c", "share_of_atoms": 0.44, "formation_energy_eV_per_atom": -2.367, "structure_is_from": "the Materials Project"}], "energy_above_that_mixture_meV_per_atom": -14}, "structure": {"cell": {"a": 20.067, "b": 5.995, "c": 7.517, "beta": 111.21}, "sites": [["Ba", "4i", 0.0942, 0, 0.4643], ["Ba", "4i", 0.1685, 0, 0.991], ["Ba", "4i", 0.3166, 0, 0.7008], ["Ba", "4i", 0.4775, 0, 0.1988], ["Pt", "2a", 0, 0, 0], ["Si", "4i", 0.3301, 0, 0.2913], ["O", "4i", 0.036, 0, 0.7694], ["O", "4i", 0.3296, 0, 0.0738], ["O", "4i", 0.4108, 0, 0.4535], ["O", "8j", 0.0782, 0.2284, 0.1362], ["O", "8j", 0.2114, 0.2764, 0.6779]], "relaxed_in": "r²SCAN", "before_relaxation": {"source": "a guess, made by putting other elements into another crystal's structure, and relaxing or resizing it with learned potentials", "space_group": "C2", "cell": {"a": 20.004, "b": 6.007, "c": 7.537, "beta": 110.72}, "sites": [["Ba", "4c", 0.023, 0, 0.801], ["Ba", "4c", 0.094, 0.4895, 0.461], ["Ba", "4c", 0.1678, 0.5009, 0.991], ["Ba", "4c", 0.1832, 0.9989, 0.2969], ["Pt", "2a", 0, 0.5012, 0], ["Si", "4c", 0.1711, 0.9912, 0.7092], ["O", "4c", 0.0359, 0.5034, 0.7684], ["O", "4c", 0.0773, 0.2701, 0.1341], ["O", "4c", 0.0778, 0.7295, 0.1347], ["O", "4c", 0.0912, 0.0119, 0.5452], ["O", "4c", 0.1706, 0.0171, 0.9244], ["O", "4c", 0.2048, 0.7475, 0.6901], ["O", "4c", 0.221, 0.1886, 0.6702]]}}, "notes_on_the_results": {"notes": ["DFT reaches this structure both by itself and after a learned potential has taken the relaxation's first steps. No distortion of lower symmetry was looked for, except any that an order of spins or orbitals brings, so the crystal may be unstable against one.", "The crystal's relaxation began in space group C2 with 25 atoms in the primitive cell, and ended within 0.03 Å of the higher symmetry of space group C2/m.", "Through its 8 to 10 O, each Ba shares faces with 5 to 8 Ba, 0 to 2 Pt and 0 to 1 Si, edges with 2 to 5 Ba and 0 to 2 Si, and corners with 3 to 10 Ba, 0 to 2 Pt and 0 to 3 Si. Through its 6 O, Pt shares faces with 8 Ba, and corners with 6 Ba. Through its 4 O, Si shares faces with 2 Ba, edges with 5 Ba, and corners with 4 Ba.", "No other structure of this formula was found to lie lower.", "No moments survive from a start with parallel spins.", "The band gap is indirect, from the zone-boundary point k = (1, 0, −0.5) to a point near k = (1, 0.33, 0). The least direct gap lies at the zone-boundary point k = (1, 0, 0). Here k is in the reciprocal axes of the conventional cell."]}, "run_times": {"relaxation_and_ground_state": ["The learned potential PET-MAD, first guess at the structure, which DFT may not use (25 atoms): 19 s on 4 vCPUs (AMD EPYC).", "r²SCAN single point, 2 runs (25 atoms, 24 k-points, spin-polarised): 14 s each on 16 vCPUs (AMD EPYC).", "r²SCAN single point (25 atoms, 16 k-points): 16 s on 4 vCPUs (AMD EPYC).", "r²SCAN relaxation, 3 runs (25 atoms): from 17 s (16 k-points, 6 steps) to 23 s (100 k-points, 2 steps) on 16 vCPUs (AMD EPYC), summing to 59 s.", "r²SCAN single point with band energies, 2 runs (25 atoms, 24 k-points): 20 s (bands at 45 k-points) and 32 s (bands at 64 k-points) on 16 vCPUs (AMD EPYC).", "r²SCAN+SOC single point with band energies (25 atoms, 16 k-points, bands at 11 k-points): 33 s on 16 vCPUs (AMD EPYC).", "Together these used 48 vCPU-minutes."]}}